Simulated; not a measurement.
{"defect": "a dangling bond on Ge, backed by three Ge", "passivant": "B in place of the Ge", "place": "0.5 Å into the Ge from interface 2, the lower (001) face of Ge under Al₂O₃", "stack": "Al₂O₃ on Ge(001)", "series": ["one dangling bond's passivants (at H116, a dangling bond on Ge, backed by three Ge) in a stack of Al₂O₃ on Ge(001), by the passivant", "B in place of the Ge on the dangling bonds in a stack of Al₂O₃ on Ge(001)"], "model": "The clean cell has 242 atoms and is 11.4 × 11.4 Å in the plane. It repeats 17 Å of Ge and 13 Å of amorphous Al₂O₃, with no vacuum. The cell is a periodic stack of 17 Å of Ge(001), at its own r²SCAN lattice in the plane, and 13 Å of amorphous Al₂O₃, of about 3.1 g/cm³. The channel's two faces have 25 Ge–O and 4 Ge–H bonds, and 2 Ge–Ge between their own atoms. The film has just enough oxygen to close every shell. The learned potentials NEP89 and PET-MAD melted the film and cooled it over about 140 ps, with restraints that kept the faces' chosen bonds, the layers and a small dipole, and kept it from crystallising. It was chosen from several such quenches for a clean gap and a weak field in the channel, in r²SCAN. r²SCAN made and undid 12 defects in it, to let it settle, and relaxed its atoms and its period. A real interface has many local structures, and this is only one model. ", "method": "Plane-wave PAW DFT in our DFT code, with waves that fade out about a cutoff of 510 eV and end at 561, the one k-point (¼, ¼, ¼) and 0.01 eV of Gaussian smearing. The meta-GGA r²SCAN and the screened hybrid HSE06 each relaxed all the atoms, at a fixed lattice. The learned potential PET-MAD, which knows no charge, relaxed 11 starts of the bare defect and 17 with the passivant, and proposed their forms. Rough neutral single points, and then the relaxed states' orbitals, suggested which charges could be stable with the Fermi level between about -1.6 and 2.5 eV on HSE06's scale below. No charge past ±4 was tried, nor past ±2 in a cell that differs from the clean one only by an O atom or an added H. r²SCAN relaxed the likeliest forms, and any that were built by rule, with the charge +1, 0 or −1 when bare and 0, −1 or −2 with the passivant. HSE06 relaxed the lowest of them, and further starts. Each charge's lowest state was then solved again with a free spin and a search for lower electronic states. A charge counts only if it stays at the defect, and its periodic images are removed by this study's own solution of Komsa and Pasquarello's model for layered dielectrics. The single points are only of the charges that HSE06 holds. So small a cell can't show a shallow level. A layer's band edges are calculated apart, in the same functional on a k-mesh, and lined up by the potential at its inner atoms. They are the bulk material's, and lack a thin layer's confinement, though a monolayer's are those of the lone sheet. A crystal's have r²SCAN's shift from spin–orbit coupling, which nothing else has, and a glass's lie in the tails of its bands. No energy has vibrations or temperature.", "known_errors": "Against 10 measured activation energies of H₂'s reaction with dangling bonds and of the H's loss, with zero-point terms, HSE06 was 0.35 eV off on average (16% of their size). That missed our marks, but beat predicting no change between like cases. The others' mean misses were: HISS 0.36 eV (17%), r²SCAN 0.39 eV (18%). At the Si and Ge of a channel, its barriers counted from H₂ in the gas were on average 0.33 eV too low (21%), and its energies to free an H atom 0.48 eV too high (18%). Some of the measured barriers count from H₂ dissolved in the oxide, which could move that first error by 0.1 eV (6%) either way. Those are all in Si, SiGe, SiC or SiO₂, and no other material's, passivant's or step's energy was checked. r²SCAN's anharmonic X–H stretches were on average 2.6% from 12 measured ones, some of them on free surfaces. That failed our check, as it did no better between like cases than predicting no change. Against 10 measured levels of dangling bonds at Si and SiC under SiO₂, HSE06 was 0.58 eV off on average (28% of the gap). That failed our check, as it did no better between like cases than predicting no change. On Si its +1/0 levels were on average 0.31 eV too low (28%), and its 0/−1 levels 0.13 eV too high (12%). On SiC those of a C adatom over a second-layer C, which may not be the measured centre, were 2.01 eV too high (62%). Against 46 measured levels of main-group defects in bulk crystals, placed in the middle of such stacks' channels, HSE06 gave a value for 43, and was 0.13 eV off on average (7% of the gap). That missed our marks, but beat predicting no change between like cases. Against 24 measured levels of transition metals placed likewise, HSE06 was 0.18 eV off on average (13% of the gap). That passed our check. Against 9 measured levels in insulators, which are less surely assigned, HSE06 gave a value for 7, and was 0.54 eV off on average (8% of the insulator's calculated gap), mostly too low. That missed our marks, but beat predicting no change between like cases. Against 36 measured valence offsets at insulators, HSE06 was 0.73 eV off on average (36% of their size), mostly too low. That missed our marks, but beat predicting no change between like cases. HSE06's isotropic hyperfine couplings were a median of 22% from 9 measured ones. That missed our marks, but beat predicting no change between like cases. This stack's HSE06 barrier for holes from Ge into amorphous Al₂O₃, as a mean over its interfaces, is 0.90 eV (28%) under one laboratory's measurement. A 4×4 k-mesh moved r²SCAN's formation energies of seven defects by up to 0.03 eV (about 1%) in a stack on Si that is 12 Å wide, and a Si vacancy's by 0.18 eV (about 5%) in one of 11 Å. The search for forms had one round unless the method says two, and it can miss a lower one, above all in a glass. After one round, a harder search put some charge over 0.1 eV lower in r²SCAN in 18 of 70 random defects, by 0.55 eV on average (19% of those formation energies) and up to 1.3. After two, a third round did so in 8 of 50 others, by 0.47 eV on average (23% of those formation energies) and up to 1.0. A state with fewer than two unpaired electrons had our DFT code's light search for lower electronic states, and its standard one lowered none of 180 such states. In 139 defects, VASP's r²SCAN levels on the same structures differed by 0.02 eV on average (0.8% of the first layer's HSE06 gap). In 73 cases drawn at random, a wider search from another seed found a passivated form over 0.1 eV lower in r²SCAN for 21, by up to 3.44 eV (74% of its binding energy). In 69 cases, VASP's r²SCAN binding energy on the same structures differed by 0.03 eV on average (0.5%).", "notes": ["Bare: At a level outside the gap of Ge, one of the two charges would in time give its carrier to those bands. It stays at the defect here, since this thin cell's gap is wider or its own atoms hold it."], "conventions": "Edges, levels and orbitals count from each functional's own valence edge of Ge, where that layer comes nearest to the bare defect. A built-in field makes that edge vary with depth, which moves any energy that changes the charge. A binding energy is what it takes to remove the passivant, and a reaction energy is negative where passivation gives energy off. A solid element has its r²SCAN structure, a dense k-mesh, and no spin unless it's Cr, Mn, Fe, Co or Ni. An energy at an edge or at mid-gap has the Fermi level there in Ge, and each defect in its lowest held charge. Atoms keep their numbers in the clean stack, added ones follow those, and z runs across the layers. Each near atom is at its periodic image nearest the defect, so a bond may cross the cell's edge. An IAO charge is an atom's charge in our DFT code's intrinsic atomic orbitals.", "band_edges_eV": {"HSE06": {"Ge": {"valence": 0.0, "conduction": 0.67}, "amorphous Al₂O₃": {"valence": -2.26, "conduction": 3.18}}, "HISS": {"Ge": {"valence": 0.0, "conduction": 0.93}, "amorphous Al₂O₃": {"valence": -2.7, "conduction": 3.81}}, "TASK": {"Ge": {"valence": 0.0, "conduction": 0.73}, "amorphous Al₂O₃": {"valence": -1.77, "conduction": 4.34}}, "r²SCAN": {"Ge": {"valence": 0.0, "conduction": 0.26}, "amorphous Al₂O₃": {"valence": -1.65, "conduction": 2.73}}, "G₀W₀ from HSE06, in the bulk crystal, on HSE06's scale, with no like correction to the defect's levels": {"known_error": "G₀W₀'s edges aren't shown to be better than the hybrids'.", "Ge": {"valence": -0.51, "conduction": 0.27}}}, "reaction_energy_at_mid-gap_eV": {"exchanging atoms with α-rhombohedral B and Ge": {"HSE06": 1.19, "HISS": 1.09, "r²SCAN": 1.21}}, "effect on the gap of Ge": {"bare, it has a deep level in the gap; with the passivant, it has a deep level in the gap": ["HSE06", "HISS", "TASK"], "bare, it has the charge −1 across the gap, as a fixed charge or an ionised acceptor; with the passivant, it has a deep level in the gap": ["r²SCAN"]}, "lowest_held_charges_as_the_Fermi_level_rises_through_that_gap": {"bare": {"HSE06": ["0", "−1"], "HISS": ["0", "−1"], "TASK": ["0", "−1"], "r²SCAN": ["−1"]}, "passivated": {"HSE06": ["0", "−1"], "HISS": ["0", "−1"], "TASK": ["0", "−1"], "r²SCAN": ["0", "−1"]}}, "charge_transition_levels_eV": {"bare": {"+1/0": {"HSE06": -0.33, "HISS": -0.2, "TASK": -0.52}, "0/−1": {"HSE06": 0.07, "HISS": 0.36, "TASK": 0.08, "r²SCAN": -0.12}}, "passivated": {"0/−1": {"HSE06": 0.42, "HISS": 0.65, "TASK": 0.41, "r²SCAN": 0.16}}}, "agreement_of_the_functionals": {"all_give_the_reaction_with_the_elements_one_sign": true}, "bare_at_mid-gap_in_HSE06": [{"charge": "−1", "net_spin_moment_mu_B": 0, "atoms": [{"atom": "Ge6", "bonds_angstrom": {"Ge9": 2.516, "Ge16": 2.516, "Ge3": 2.557}, "bond_angles_degrees": [87.8, 92.8, 95.9], "iao_charge": 0.04, "iao_charge_in_the_clean_stack": 0.11}], "largest_move_of_a_host_atom_angstrom": {"within 5 Å": 0.5, "beyond": 0.06}, "localised_orbitals": [{"eV": -0.29, "spin": "both", "filling": 1.0, "share_on_the_near_atoms": 0.65, "largest_shares": {"Ge6": 0.28, "Ge16": 0.11, "Ge9": 0.05, "Ge24": 0.05}}], "included_correction_for_periodic_images_eV": 0.03}], "passivated_in_HSE06": [{"charge": "0", "net_spin_moment_mu_B": 0, "atoms": [{"atom": "B243", "bonds_angstrom": {"Ge9": 2.069, "Ge16": 2.082, "Ge3": 2.134}, "bond_angles_degrees": [113.3, 116.4, 122.0], "iao_charge": -0.31}], "new_bonds_angstrom": {"Ge3–B243": 2.13, "Ge9–B243": 2.07, "Ge16–B243": 2.08}, "largest_move_of_a_host_atom_angstrom": {"within 5 Å": 0.29, "beyond": 0.1}, "localised_orbitals": [{"eV": 0.6, "spin": "both", "filling": 0.0, "share_on_the_near_atoms": 0.66, "largest_shares": {"B243": 0.34}}], "included_correction_for_periodic_images_eV": 0.0, "near_atoms_angstrom": {"B243": [0.0, 0.0, 0.0], "Ge9": [0.76, -1.82, 0.63], "Ge16": [-1.83, 0.73, 0.68], "Ge3": [1.51, 1.45, -0.39], "Ge24": [-0.65, 2.18, 2.34], "Ge17": [2.29, -0.67, 2.23], "O113": [1.95, 1.84, -2.05], "O137": [1.19, -0.38, -3.16], "Ge11": [0.74, 3.45, 0.81], "Ge12": [3.59, 0.74, 0.69], "Ge27": [0.84, 0.75, 3.64], "Ge1": [2.52, -3.01, -0.72], "O115": [-2.27, -2.88, -1.66], "Ge22": [-0.55, -3.4, 2.09], "Ge21": [-3.44, -0.6, 2.02], "Ge7": [-3.32, 2.38, -0.46], "O108": [3.45, -1.66, -1.69]}}, {"charge": "−1", "net_spin_moment_mu_B": 1, "atoms": [{"atom": "B243", "bonds_angstrom": {"Ge9": 2.035, "Ge16": 2.037, "Ge3": 2.069}, "bond_angles_degrees": [112.5, 115.8, 121.9], "iao_charge": -0.56}], "new_bonds_angstrom": {"Ge3–B243": 2.07, "Ge9–B243": 2.03, "Ge16–B243": 2.04}, "largest_move_of_a_host_atom_angstrom": {"within 5 Å": 0.3, "beyond": 0.17}, "hirshfeld_spins": {"B243": 0.42, "Ge3": 0.07}, "hyperfine_couplings_MHz": [{"atom": "B243", "isotope": "B-11", "isotropic": 69.0, "principal_values": [40.5, 40.7, 126.0]}, {"atom": "Ge17", "isotope": "Ge-73", "isotropic": -47.3, "principal_values": [-49.0, -47.1, -45.8]}, {"atom": "Ge24", "isotope": "Ge-73", "isotropic": -44.9, "principal_values": [-46.3, -45.0, -43.5]}, {"atom": "Ge3", "isotope": "Ge-73", "isotropic": 16.3, "principal_values": [13.0, 17.1, 18.7]}], "localised_orbitals": [{"eV": 0.27, "spin": "up", "filling": 1.0, "share_on_the_near_atoms": 0.71, "largest_shares": {"B243": 0.39}}], "included_correction_for_periodic_images_eV": 0.04}], "charges_tried_and_not_held_with_the_passivant": {"HSE06": {"−2": "an electron lay in the stack's own empty states, wholly or in part"}, "r²SCAN": {"−2": "an electron lay in the stack's own empty states, wholly or in part"}}, "run_times": ["r²SCAN relaxation in our DFT code, 8 runs (241 to 242 atoms): 102 to 469 s each on 16 vCPUs (AMD EPYC).", "search of the defect's forms with the learned potential PET-MAD, 2 runs (241 atoms): 149 to 154 s each on 16 vCPUs (Intel Xeon).", "r²SCAN single point with a search for lower states in our DFT code, 3 runs (241 to 242 atoms): 150 to 241 s each on 16 vCPUs (AMD EPYC).", "r²SCAN rough single points on the proposed forms in our DFT code, 3 runs (241 atoms): 62 to 379 s each on 16 vCPUs (AMD EPYC, Intel Xeon).", "HSE06 relaxation in our DFT code (242 atoms): 231 s on 32 vCPUs (AMD EPYC).", "HSE06 single point with a search for lower states in our DFT code, 4 runs (241 to 242 atoms): 46 to 67 s each on one H100.", "HSE06 relaxation in our DFT code, 3 runs (241 atoms): 23 to 28 s each on one H200.", "HSE06 single point with a search for lower states in our DFT code, 3 runs (241 atoms): 43 to 48 s each on one H200.", "HISS single point with a search for lower states in our DFT code, 4 runs (241 to 242 atoms): 58 to 83 s each on one H200.", "TASK single point with a search for lower states in our DFT code, 4 runs (241 to 242 atoms): 160 to 453 s each on 16 vCPUs (AMD EPYC, Intel Xeon).", "r²SCAN relaxation in our DFT code, 6 runs (241 atoms): 15 to 25 s each on one H100.", "r²SCAN single point with a search for lower states in our DFT code, 3 runs (241 atoms): 18 to 28 s each on one H100.", "HSE06 relaxation in our DFT code, 3 runs (241 atoms): 20 to 30 s each on one H100.", "HISS single point with a search for lower states in our DFT code, 2 runs (241 atoms): 75 to 101 s each on one H100.", "TASK single point with a search for lower states in our DFT code, 2 runs (241 atoms): 13 to 18 s each on one H100."]}